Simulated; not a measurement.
{"formula": "AgRhF6", "space_group": "P-1", "property": "vacancy", "of": {"defect": "Rh vacancy", "charge": 0}, "method": {"name": "r²SCAN supercell, relaxed in a fixed cell", "program": "dft", "known_error": "In 25 pure metals the vacancy's energy was 0.3 eV from the measured one on average and up to 1.1 eV off, and five vacancies other than O's in compounds with a gap were 0.2 to 1.1 eV too low; no alloy or metallic compound was checked, and of magnetic compounds only two oxides, whose O vacancies were 0.3 and 0.9 eV too high."}, "notes": ["Only the neutral defect was calculated, though in a crystal with a gap a charged one may cost less.", "The remaining notes are on the crystal's structure and ground state.", "r²SCAN can choose the wrong magnetic order, or give one to a crystal that really has none."], "caution": "The crystal's structure or ground state is in some doubt; see the notes after the results.", "values": {"formation_energy_with_its_atom_put_in_its_element_eV": null, "element_as": null, "change_of_net_moment_muB": null}, "structure": {"cell": {"a": 4.984, "b": 5.033, "c": 5.552, "alpha": 113.66, "beta": 91.42, "gamma": 118.77}, "sites": [["Ag", "1a", 0, 0, 0], ["Rh", "1f", 0.5, 0, 0.5], ["F", "2i", 0.1223, 0.5743, 0.2773], ["F", "2i", 0.2676, 0.1524, 0.7212], ["F", "2i", 0.4355, 0.173, 0.2643]], "relaxed_in": "r²SCAN", "starting_structure": "a calculated one from the Materials Cloud three-dimensional crystals database, as copied in the data set Massive Atomic Diversity"}, "ground_state": {"method": "r²SCAN", "program": "dft", "energy_above_hull_meV_per_atom": 0, "magnetic_order": "ferromagnetic"}, "notes_on_the_results": {"notes": ["Its energy isn't settled. Of the 24 atoms over 5.0 Å away, it moves 1 by more than the 0.5 Å that is allowed. The largest such move is F's 0.72 Å, so the supercell may be too small for it, or the crystal unstable. In a supercell of 64 atoms that repeats every 10.0 Å, the calculation gave 8.80 eV for the vacancy, against fcc Rh (space group Fm-3m). The cell's net moment changed by −5.00 μB. A lone vacancy's energy in this crystal may be very different, so nothing here counts as a value. A learned potential (PET-OMat) gave DFT its first guess. Seven further starting structures for DFT had a new bond between two of the vacancy's anions, or one anion moved into the empty site. Those gave no clearly lower form.", "The remaining notes are on the crystal's structure and ground state.", "The crystal's relaxation began in space group R-3 with 8 atoms in the primitive cell, and didn't keep that symmetry.", "Without a U, the gap in r²SCAN of a compound with moments on an open d shell can be several times too narrow.", "The ground state leaves out spin–orbit coupling, which is strong on Rh, and can change or remove the moments, and with them the order and any gap."]}, "run_times": {"this_property": ["The learned potential PET-OMat, relaxations of a supercell with a vacancy (63 atoms, 1 defect position): 84 s on 16 vCPUs (AMD EPYC).", "r²SCAN relaxation in a fixed cell, 12 runs (12 k-points, spin-polarised): from 76 s (63 atoms, 6 steps) to 7.3 min (63 atoms, 33 steps) on 16 vCPUs (AMD EPYC), summing to 43 min.", "r²SCAN single point, 23 runs (spin-polarised): from 9 s (16 atoms, 48 k-points) to 2.8 min (63 atoms, 48 k-points) on 16 vCPUs (AMD EPYC), summing to 22 min.", "Together these used 18 vCPU-hours.", "Its runs, timed or not, include those on the perfect crystal, but not any shared ones behind its element's energy."]}}